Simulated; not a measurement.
{"formula": "Mg4TeSe3", "space_group": "R3m", "property": "point defect", "of": {"defect": "interstitial H"}, "method": {"name": "HSE06 supercell at one k-point, with the atoms held where r²SCAN+rVV10 left them after a search in PBEsol, and corrected for its size", "program": "VASP 6.6.1, with our DFT code for the band gap and the permittivities, and pydefect 0.10.1 for the correction", "known_error": "Hydrogen's levels were 0.09 eV from measured ones on average in eight semiconductors."}, "notes": ["Charges from +1 to −1 were calculated, in a supercell of 56 atoms whose images lie 11.3 Å apart. There, at one mean-value k-point, away from Γ, VASP relaxed twelve defect structures with PBEsol, and then, with r²SCAN+rVV10, the best at each charge that the defect held. A relaxation stops, often at its first step in the second functional, once it is predicted to gain under 4 meV more in the first or 8 meV in the second, and that gain is counted. One that runs out of steps may have up to 50 meV left. The size correction (after Kumagai and Oba) uses a static permittivity of 6.9.", "Only its likeliest places were calculated, so a lower one may have been missed. Only the nearest neighbours are listed, so longer bonds may be left out.", "The remaining notes are on the crystal's structure and ground state.", "The gap in r²SCAN+rVV10 is typically 20 to 30% too narrow, by our tests.", "With spin–orbit coupling a gap in r²SCAN+rVV10 is usually too narrow, so it needn't be nearer the real one than the gap without."], "caution": "Some of these results are doubtful; see the notes after them.", "structure": {"cell": {"a": 4.278, "c": 42.023}, "sites": [["Mg", "3a", 0, 0, 0], ["Mg", "3a", 0, 0, 0.2403], ["Mg", "3a", 0, 0, 0.4936], ["Mg", "3a", 0, 0, 0.7467], ["Te", "3a", 0, 0, 0.3065], ["Se", "3a", 0, 0, 0.0611], ["Se", "3a", 0, 0, 0.5547], ["Se", "3a", 0, 0, 0.8078]], "relaxed_in": "r²SCAN+rVV10", "starting_structure": "a calculated one, made by putting other elements into a structure from the Materials Project or the Crystallography Open Database and relaxing it with the learned potential PET-OMat"}, "values": {"host_band_gap_eV": 2.46, "stable_charges": [1, -1], "transition_levels": [{"charges": "+1/-1", "above_valence_band_eV": 0.98, "below_conduction_band_eV": 1.47}]}, "ground_state": {"method": "r²SCAN+rVV10", "program": "our DFT code", "energy_above_hull_meV_per_atom": 37, "magnetic_order": "none"}, "notes_on_the_results": {"notes": ["VASP then ran HSE06 on four of the defect's structures and on the perfect cell, with the atoms held. Those are the states that were stable in r²SCAN or might become so, and the hybrid hasn't tested any other charge. The valence-band top is the perfect cell's highest level, moved by r²SCAN's step from its k-point to the true top, and the gap of 2.5 eV is HSE06's by our DFT code. These values leave out spin–orbit coupling, which narrows the ground state's gap by 0.27 eV.", "As the Fermi level rises through the gap, the defect's charge goes from +1 to −1. (+1/−1) lies 0.98 eV above the valence-band top and 1.47 eV below the conduction-band bottom. It takes more than one electron at once (negative U), and there the charge 0 lies 0.48 eV higher.", "Counting from the valence-band top, the study from r²SCAN+rVV10's energies, in the same gap, has (+1/−1) at 0.91 eV.", "At a charge of +1, it has 1 Te at 1.75 Å and 1 Mg at 2.06 Å. At a charge of −1, it has 4 Mg at 2.13 to 2.19 Å.", "HSE06 often makes so wide a gap too narrow, by a few tenths of an eV or, in the widest, by over 2 eV, so levels may lie further from one edge or both than is given, and one just inside the true gap may be missed."]}, "run_times": {"this_property": ["Our DFT code, r²SCAN single point, 2 runs (8 atoms): 5 s (49 k-points) and 6 s (196 k-points) on 4 vCPUs (AMD EPYC 9R45).", "Our DFT code, r²SCAN single point with band energies, 3 runs (8 atoms): from 6 s (49 k-points, bands at 8 k-points) to 15 s (49 k-points, bands at 41 k-points) on 4 vCPUs, summing to 30 s.", "Our DFT code, HSE06 single point with band energies (8 atoms, 49 k-points, bands at 1 k-point): 48 s on 16 vCPUs (Intel Xeon).", "Our DFT code, r²SCAN DFPT Γ-point phonons, permittivity and Born charges with their ground state (8 atoms, 100 k-points, further k-points of its own for the field's response): 5 s on one H100 GPU.", "pydefect, finite-size charge corrections, 21 runs: 2 to 4 s each on 4 vCPUs, summing to 55 s.", "Its runs, timed or not, include those on the perfect crystal, and the semilocal search for the defect's structures."]}}